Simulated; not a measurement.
{"formula": "SnGeAsP", "space_group": "P3m1", "property": "one free layer's structure and bands, and the energy to peel it off the crystal", "method": {"name": "r²SCAN+rVV10, with HSE06 for the gap that is marked so", "program": "dft", "known_error": "In our tests its exfoliation energies lay within the wide scatter of measurements for three crystals and 35% under the one measurement for a fourth, the gaps of 11 monolayers were on average a fifth narrower than tunnelling spectra give on a substrate (which itself narrows them), and the ionisation energies of three dichalcogenides were within 0.15 eV of the usual values on a substrate, so that with the narrow gaps their affinities came out 0.4 to 0.6 eV too large, while wide-gap BN's ionisation energy was 1.5 eV too small. Those tests were all without HSE06."}, "notes": ["Energies are for each Å² that the layer has in the crystal.", "The layer is polar, so its ionisation energies and affinities are for its lower face and then its upper one, by the heights in its structure.", "The layer's other figures leave out spin–orbit coupling.", "The layer was relaxed with about 14 Å of vacuum between its images, keeping its symmetry, and wasn't tested for distortions or unstable vibrations. Its cell is converged to about 0.3% by its stress, with any steps made between relaxations in fixed cells.", "The space group and the ground state are the bulk crystal's, as are the sizes of the errors in the later notes, though their warnings about the method hold for the layer too."], "caution": "Some of these results are doubtful; see the notes after them.", "values": {"exfoliation_energy_meV_per_Å2": 28.1, "exfoliation_energy_meV_per_atom": 97, "exfoliation_energy_without_relaxing_the_layer_meV_per_Å2": 34.2, "layer_band_gap_eV": 1.12, "layer_gap_is_direct": false, "layer_least_direct_gap_eV": 1.44, "layer_valence_top_at": "Γ", "layer_conduction_bottom_at": "M", "layer_band_gap_hse06_eV": 1.48, "layer_band_gap_with_spin_orbit_eV": 0.99, "layer_ionisation_energy_eV": [5.33, 5.36], "layer_electron_affinity_eV": [4.21, 4.24], "layer_step_in_vacuum_level_eV": 0.03, "layer_magnetic_order": "none", "layer_thickness_between_outermost_nuclei_Å": 4.9, "layer_strain_when_freed_percent": -2.9, "layer_spacing_in_the_crystal_Å": 6.89, "shortest_contact_between_layers_Å": 3.13}, "structure": {"free_layer": {"layer_group_in_its_standard_setting": "p3m1", "cell": {"a": 3.873, "b": 3.873, "gamma": 120.0}, "columns": ["element", "x", "y", "height_Å"], "atoms": [["Sn", 0.0, 0.0, 1.172], ["Ge", 0.6667, 0.3333, -2.452], ["As", 0.3333, 0.6667, 2.452], ["P", 0.0, 0.0, -1.341]], "relaxed_in": "r²SCAN+rVV10"}, "bulk_crystal": {"cell": {"a": 3.989, "c": 6.895}, "sites": [["Sn", "1a", 0, 0, 0], ["Ge", "1b", "1/3", "2/3", 0.489], ["As", "1c", "2/3", "1/3", 0.1819], ["P", "1a", 0, 0, 0.6364]], "relaxed_in": "r²SCAN+rVV10", "starting_structure": "a calculated one from the Alexandria database"}}, "ground_state": {"method": "r²SCAN+rVV10", "program": "dft", "energy_above_hull_meV_per_atom": 105, "magnetic_order": "none"}, "notes_on_the_results": {"notes": ["Where the edges lie is less sure than the gap, since other valleys may come close.", "In HSE06, by the DFT code, at the same positions and without spin–orbit coupling or a dipole correction, the layer's gap is 1.48 eV, indirect by 0.32 eV. The crystal's gap in HSE06 is 0.12 eV.", "In the DFT code's r²SCAN+rVV10, with no dipole correction, the layer's gap is 0.99 eV with spin–orbit coupling and 1.12 eV without.", "The shortest contact between the crystal's layers is Ge–As, which may be partly a chemical bond, unlike those in the van der Waals crystals of our tests.", "The longer bonds between the layers would make the crystal count as three-dimensional if all were about 0.1 Å shorter, so calling it layered says little about how firmly the layers hold.", "The remaining notes are on the crystal's structure and ground state.", "The ground state's bands, in r²SCAN+rVV10, touch or overlap only slightly, and that functional can close a real gap."]}, "run_times": {"this_property": ["r²SCAN+rVV10 single point, 8 runs (4 atoms): from 5 s (36 k-points, cell with vacuum) to 1.8 min (1,960 k-points) on 4 vCPUs, summing to 4.0 min.", "r²SCAN+rVV10 single point (4 atoms, 1,960 k-points): 19 s on 16 vCPUs (AMD EPYC).", "r²SCAN+rVV10 relaxation in a fixed cell, 4 runs (4 atoms, 196 k-points, cell with vacuum): from 14 s (5 steps) to 41 s (6 steps) on 4 vCPUs, summing to 89 s.", "r²SCAN+rVV10 single point with band energies, 4 runs (4 atoms, 36 k-points, cell with vacuum): from 9 s (bands at 19 k-points) to 34 s (bands at 55 k-points) on 4 vCPUs, summing to 76 s.", "HSE06 single point with band energies, 3 runs (4 atoms): from 19 s (196 k-points, bands at 4 k-points) to 20 s (196 k-points, bands at 5 k-points) on 16 vCPUs (AMD EPYC), summing to 59 s.", "r²SCAN+rVV10+SOC single point with band energies (4 atoms, 36 k-points, bands at 9 k-points, cell with vacuum): 14 s on 4 vCPUs (AMD EPYC).", "r²SCAN+rVV10+SOC single point with band energies (4 atoms, 36 k-points, with a search for the band edges over many further k-points, cell with vacuum): 8 s on 16 vCPUs (AMD EPYC).", "Together these used 51 vCPU-minutes."]}}